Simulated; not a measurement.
{"material": "Pm-3m Ti₃AlN(100) on Fm-3m ZrN(100)", "family": "joints between two conductors", "design": {"substrate": "ZrN", "film": "Ti3AlN", "fit": 1}, "method": "One abrupt interface between two stoichiometric slabs in vacuum, at 0 K, with the film strained to the substrate. Indices are on the axes of each space group's standard setting. Each crystal was relaxed beforehand in r²SCAN+rVV10 in VASP. The learned potential PET-MAD ranked its faces and endings, and with D3 chose the arrangement, and but for magnetic metals and some other magnets set the film's thinning and inner displacements and each slab's far face, which DFT holds as they are. r²SCAN+rVV10 in our DFT code (PAW, 480 eV, dipole correction) relaxed up to 6 Å on each side of the interface, and the same atoms of each slab alone, for up to three pairs of endings. The values are those of the pair with the highest work of separation less the cost of its two cuts, which is the potential's less what the bare slabs gain in DFT.", "check_against_measurements": {"summary": "The works were compared with published values for 30 pairs. The 6 pairs of solid elements, whose values rest on estimated surface energies, were 0.27 J/m² off (root mean square), but the 24 of a metal on a carbide, nitride or boride, mostly measured as liquid drops and then raised by 28% (the median by which the solid metals' calculated surface energies exceed their liquids' measured surface tensions), were 1.3 J/m² too high on average, and their differences hardly beat predicting none (1.15 against 1.26 J/m²). The work functions of 41 faces, nearly all of elements, were 0.31 eV off, and 0.11 eV too low on average. Works between other compounds, and the distance, are unchecked. About a fifth of the library was added after this comparison: most of its magnets, ordered alloys and semimetals, every crystal of over 24 atoms, and those with Pr, Nd or a noble gas.", "properties": {"work of separation": {"bar": "missed, with an error in a change of 1.18 J/m², against a bar of 0.45 and 1.44 for predicting no change", "least_change_taken_as_resolved": "1.45 J/m²"}, "contact potential": {"bar": "missed, with an error in a change of 0.41 eV, against a bar of 0.30 and 0.82 for predicting no change", "least_change_taken_as_resolved": "0.45 eV"}}}, "warnings": ["Nothing tests how far the two crystals would react in time, or whether this interface could be grown. Other faces, endings or oxygen contents can give very different values."], "caution": "Some of these results are doubtful; see the notes after them.", "substrate": {"formula": "ZrN", "space_group": "Fm-3m", "lattice_lengths_A": [4.58, 4.58, 4.58], "face": "(100)", "cells_in_the_ending": 1, "outer_planes_before_relaxing": "ZrN, ZrN at 2.3 Å", "on_the_relaxed_bare_face": "each element's outermost atom lies at a depth of 0.0 Å for N and 0.2 Å for Zr", "bare_work_function_eV": 2.15}, "film": {"formula": "Ti3AlN", "space_group": "Pm-3m", "lattice_lengths_A": [4.11, 4.11, 4.11], "face": "(100)", "cells_in_the_ending": 1, "outer_planes_before_relaxing": "Ti₂N, TiAl at 2.1 Å", "on_the_relaxed_bare_face": "each element's outermost atom lies at a depth of 0.0 Å for N, 0.3 Å for Ti and 2.2 Å for Al", "note": "The lattice lengths are the unstrained crystal's, and the bare levels the strained film's.", "bare_work_function_eV": 3.76}, "fit": "5 cells of Ti₃AlN(100) on 8 of ZrN(100), with [02-1] along [001], in 83.9 Å² and 171 atoms; the film is strained by −0.3% and −0.3% in the plane and +0.5% along its normal", "values": {"work_of_separation_J_per_m2": 2.35, "shortest_distance_across_A": 2.08, "contact_potential_eV": 1.62}, "standard_errors": {}, "definitions": {"work_of_separation_J_per_m2": "The energy to part the interface into two relaxed slabs, with the film still strained.", "shortest_distance_across_A": "The shortest distance between an atom of the substrate and one of the film.", "contact_potential_eV": "The film's work function less the substrate's, on the bare faces that join."}, "search": ["the learned potential PET-MAD, with D3's dispersion, relaxed 32 placings of 2 pairs of endings, and has a work of separation of 2.32 J/m² for this one", "ZrN ends, before relaxing and in one cell of its face, in ZrN, ZrN at 2.3 Å", "Ti₃AlN ends, before relaxing and in one cell of its face, in Ti₂N, TiAl at 2.1 Å"], "other_endings": ["in the same DFT with Ti₃AlN ending in TiAl, Ti₂N at 2.1 Å, which ranks 0.38 J/m² behind: contact potential +2.01 eV and work of separation 1.95 J/m², with a bare work function of 4.16 eV for Ti₃AlN and Al–N nearest across (its joined cell's furthest atom, of Ti, moved 0.88 Å)"], "bonding": "shortest distance across 2.08 Å (Ti–N, the film's atom first); contacts within 1.17 times their covalent radii and 0.7 Å of both atoms' shortest: Ti–N 9.5 per nm² at 2.08–2.24 Å, N–Zr 7.2 per nm² at 2.20–2.55 Å, Ti–Zr 3.6 per nm² at 2.82–2.99 Å", "structure": {"cell_A": [[6.477, 6.477, 0.0], [-6.477, 6.477, 0.0], [0.0, 0.0, 38.4]], "symbols": "Zr N Zr N Zr N Zr N Zr N Zr N Zr N Zr N Zr N Zr N Zr N Zr N Zr N Zr N Zr N Zr N Zr N Zr N Zr N Zr N Zr N Zr N Zr N Zr N Zr N Zr N Zr N Zr N Zr N Zr N Zr N Zr N Zr N Zr N Zr N Zr N Zr N Zr N Zr N Zr N Zr N Zr N Zr N Zr N Zr N Zr N Zr N Zr N Ti Al Ti Ti N Ti Al Ti Ti N Ti Al Ti Ti N Ti Al Ti Ti N Ti Al Ti Ti N Ti Al Ti Ti N Ti Al Ti Ti N Ti Al Ti Ti N Ti Al Ti Ti N Ti Al Ti Ti N Ti Al Ti Ti N Ti Al Ti Ti N Ti Al Ti Ti N Ti Al Ti Ti N Ti Al Ti Ti N", "substrate_atoms": 96, "positions_from_the_learned_potential_A": [[-1.62, 4.86, 7.34], [-3.23, 6.48, 7.13], [3.24, 9.71, 9.52], [-1.62, 4.86, 9.49], [-1.62, 4.86, 11.8], [-0.0, 3.24, 11.8], [-3.24, 3.24, 14.09], [-1.62, 4.86, 14.09], [-1.61, 4.86, 16.39], [-3.23, 3.24, 16.37], [-3.23, 3.25, 18.64], [-1.62, 4.86, 18.66], [-1.62, 8.1, 7.34], [-3.23, 9.72, 7.13], [-3.24, 6.48, 9.52], [-1.62, 8.1, 9.49], [-1.62, 8.1, 11.8], [-0.0, 6.48, 11.8], [-3.24, 6.48, 14.09], [-1.62, 8.1, 14.09], [-1.59, 8.13, 16.35], [-3.22, 6.48, 16.38], [-3.16, 6.53, 18.63], [-1.57, 8.18, 18.61], [-4.86, 8.1, 7.34], [0.0, 3.24, 7.13], [-0.0, 12.95, 9.52], [-4.86, 8.1, 9.49], [1.62, 1.62, 11.8], [-3.24, 6.48, 11.8], [0.0, 0.0, 14.09], [1.62, 1.62, 14.09], [-4.84, 8.07, 16.37], [0.0, 12.95, 16.44], [-0.01, 12.93, 18.76], [-4.78, 8.04, 18.63], [1.62, 4.86, 7.34], [0.0, 6.48, 7.13], [-0.0, 3.24, 9.52], [1.62, 4.86, 9.49], [1.62, 4.86, 11.8], [3.24, 3.24, 11.8], [0.0, 3.24, 14.09], [1.62, 4.86, 14.09], [1.59, 4.84, 16.37], [0.0, 3.22, 16.39], [0.07, 3.14, 18.65], [1.56, 4.79, 18.64], [1.62, 8.1, 7.34], [0.0, 9.72, 7.13], [-0.0, 6.48, 9.52], [1.62, 8.1, 9.49], [1.62, 8.1, 11.8], [3.24, 6.48, 11.8], [0.0, 6.48, 14.09], [1.62, 8.1, 14.09], [1.62, 8.09, 16.39], [0.0, 6.48, 16.44], [-0.03, 6.5, 18.75], [1.64, 8.11, 18.66], [-4.86, 4.86, 7.34], [-6.47, 6.48, 7.13], [-0.0, 9.71, 9.52], [-4.86, 4.86, 9.49], [1.62, 11.34, 11.8], [3.24, 9.72, 11.8], [-0.0, 9.72, 14.09], [1.62, 11.34, 14.09], [1.61, 11.34, 16.38], [0.0, 9.73, 16.39], [-0.04, 9.8, 18.65], [-4.84, 4.85, 18.66], [-1.62, 11.34, 7.34], [3.24, 6.48, 7.13], [-3.24, 9.71, 9.52], [-1.62, 11.33, 9.49], [4.86, 4.86, 11.8], [-0.0, 9.72, 11.8], [3.24, 3.24, 14.09], [4.86, 4.86, 14.09], [4.83, 4.89, 16.36], [3.24, 3.24, 16.38], [-3.23, 9.72, 18.63], [4.78, 4.91, 18.63], [-1.62, 1.62, 7.34], [-3.23, 3.24, 7.13], [3.24, 6.48, 9.52], [-1.62, 1.62, 9.49], [4.86, 8.1, 11.8], [6.48, 6.48, 11.8], [3.24, 6.48, 14.09], [4.86, 8.1, 14.09], [-1.61, 1.61, 16.39], [3.22, 6.48, 16.4], [3.14, 6.42, 18.67], [-1.62, 1.63, 18.67], [-0.61, 11.04, 31.27], [4.57, 7.16, 31.21], [-6.44, 6.51, 29.24], [3.92, 5.21, 29.24], [-0.61, 11.05, 29.25], [-0.61, 11.04, 27.2], [4.57, 7.16, 27.17], [-6.43, 6.51, 25.1], [3.92, 5.2, 25.16], [-0.61, 11.05, 25.13], [-0.53, 10.88, 23.08], [4.56, 7.19, 23.21], [0.04, 0.06, 21.63], [4.21, 5.25, 20.98], [-0.39, 10.99, 20.97], [-3.2, 3.27, 31.27], [-4.49, 5.86, 31.21], [-2.55, 5.21, 29.24], [1.33, 10.4, 29.24], [-3.2, 3.27, 29.25], [-3.2, 3.27, 27.2], [-4.49, 5.86, 27.17], [-2.61, 5.23, 25.18], [1.32, 10.34, 25.18], [-3.2, 3.27, 25.1], [-3.21, 3.26, 22.98], [-4.47, 5.83, 23.19], [-1.95, 4.93, 20.76], [1.61, 11.03, 20.75], [-3.22, 3.24, 20.88], [-1.9, 7.15, 31.27], [-3.2, 9.75, 31.21], [-1.25, 9.1, 29.24], [-3.85, 7.8, 29.24], [-1.91, 7.16, 29.25], [-1.9, 7.16, 27.2], [-3.2, 9.75, 27.17], [-1.27, 9.11, 25.17], [-3.84, 7.83, 25.17], [-1.9, 7.16, 25.13], [-2.06, 7.1, 23.08], [-3.19, 9.75, 22.96], [-1.22, 8.8, 20.99], [-4.16, 7.77, 20.94], [-1.99, 6.93, 20.98], [1.98, 5.86, 31.27], [0.69, 8.45, 31.21], [2.63, 7.81, 29.24], [0.04, 6.51, 29.24], [1.98, 5.86, 29.25], [1.99, 5.86, 27.2], [0.69, 8.45, 27.17], [2.68, 7.8, 25.18], [0.04, 6.51, 25.1], [1.98, 5.86, 25.13], [2.15, 5.92, 23.09], [0.71, 8.47, 23.2], [1.95, 8.08, 20.75], [0.04, 6.49, 21.63], [2.12, 6.08, 21.01], [0.69, 1.97, 31.27], [-0.61, 4.57, 31.21], [1.34, 3.92, 29.24], [-1.26, 2.62, 29.24], [0.68, 1.98, 29.25], [0.69, 1.97, 27.2], [-0.61, 4.57, 27.17], [1.35, 3.91, 25.17], [-1.25, 2.68, 25.18], [0.69, 1.97, 25.13], [0.64, 2.16, 23.09], [-0.65, 4.55, 23.21], [1.29, 4.21, 20.92], [-1.55, 1.97, 20.75], [0.45, 2.13, 21.02]], "relaxed_positions_A": [[-1.62, 4.86, 7.34], [-3.23, 6.48, 7.13], [3.24, 9.71, 9.52], [-1.62, 4.86, 9.49], [-1.62, 4.86, 11.8], [0.0, 3.24, 11.8], [-3.24, 3.24, 14.09], [-1.62, 4.86, 14.09], [-1.6, 4.88, 16.38], [-3.24, 3.25, 16.38], [-3.24, 3.24, 18.68], [-1.6, 4.87, 18.65], [-1.62, 8.1, 7.34], [-3.23, 9.72, 7.13], [-3.24, 6.48, 9.52], [-1.62, 8.1, 9.49], [-1.62, 8.1, 11.8], [0.0, 6.48, 11.8], [-3.24, 6.48, 14.09], [-1.62, 8.1, 14.09], [-1.6, 8.09, 16.37], [-3.23, 6.48, 16.38], [-3.19, 6.51, 18.68], [-1.57, 8.08, 18.62], [-4.86, 8.1, 7.34], [0.0, 3.24, 7.13], [-0.0, 12.95, 9.52], [-4.86, 8.1, 9.49], [1.62, 1.62, 11.8], [-3.24, 6.48, 11.8], [0.0, 0.0, 14.09], [1.62, 1.62, 14.09], [-4.85, 8.08, 16.38], [-0.01, 12.96, 16.42], [-0.06, 12.96, 18.73], [-4.86, 8.05, 18.64], [1.62, 4.86, 7.34], [0.0, 6.48, 7.13], [-0.0, 3.24, 9.52], [1.62, 4.86, 9.49], [1.62, 4.86, 11.8], [3.24, 3.24, 11.8], [0.0, 3.24, 14.09], [1.62, 4.86, 14.09], [1.62, 4.86, 16.38], [0.0, 3.23, 16.4], [0.02, 3.2, 18.74], [1.6, 4.78, 18.62], [1.62, 8.1, 7.34], [0.0, 9.72, 7.13], [-0.0, 6.48, 9.52], [1.62, 8.1, 9.49], [1.62, 8.1, 11.8], [3.24, 6.48, 11.8], [0.0, 6.48, 14.09], [1.62, 8.1, 14.09], [1.63, 8.08, 16.36], [0.01, 6.47, 16.46], [0.1, 6.46, 18.84], [1.62, 8.17, 18.63], [-4.86, 4.86, 7.34], [-6.47, 6.48, 7.13], [-0.0, 9.71, 9.52], [-4.86, 4.86, 9.49], [1.62, 11.34, 11.8], [3.24, 9.72, 11.8], [0.0, 9.72, 14.09], [1.62, 11.34, 14.09], [1.62, 11.35, 16.36], [0.0, 9.72, 16.37], [-0.02, 9.74, 18.65], [-4.85, 4.89, 18.62], [-1.62, 11.34, 7.34], [3.24, 6.48, 7.13], [-3.24, 9.71, 9.52], [-1.62, 11.33, 9.49], [4.86, 4.86, 11.8], [0.0, 9.72, 11.8], [3.24, 3.24, 14.09], [4.86, 4.86, 14.09], [4.84, 4.88, 16.38], [3.24, 3.24, 16.4], [-3.25, 9.71, 18.68], [4.84, 4.86, 18.62], [-1.62, 1.62, 7.34], [-3.23, 3.24, 7.13], [3.24, 6.48, 9.52], [-1.62, 1.62, 9.49], [4.86, 8.1, 11.8], [6.48, 6.48, 11.8], [3.24, 6.48, 14.09], [4.86, 8.1, 14.09], [-1.63, 1.61, 16.39], [3.22, 6.47, 16.49], [3.18, 6.44, 18.96], [-1.66, 1.64, 18.68], [-0.67, 11.03, 31.27], [4.52, 7.15, 31.21], [-6.49, 6.5, 29.24], [3.86, 5.21, 29.24], [-0.67, 11.04, 29.25], [-0.66, 11.03, 27.2], [4.52, 7.15, 27.18], [-6.53, 6.52, 25.09], [3.93, 5.16, 25.04], [-0.65, 10.99, 25.08], [-0.3, 10.65, 22.95], [4.53, 7.36, 23.33], [-0.22, -0.03, 21.71], [4.83, 4.63, 20.69], [-0.02, 9.89, 20.84], [-3.26, 3.26, 31.27], [-4.55, 5.85, 31.21], [-2.61, 5.21, 29.24], [1.27, 10.39, 29.24], [-3.26, 3.27, 29.25], [-3.25, 3.26, 27.2], [-4.55, 5.86, 27.18], [-2.73, 5.25, 25.17], [1.26, 10.31, 25.19], [-3.25, 3.27, 25.14], [-3.32, 3.33, 23.04], [-4.69, 5.87, 23.28], [-1.82, 4.93, 20.74], [1.68, 11.31, 20.72], [-3.24, 3.35, 20.93], [-1.96, 7.15, 31.27], [-3.26, 9.74, 31.21], [-1.31, 9.09, 29.24], [-3.91, 7.8, 29.24], [-1.96, 7.15, 29.25], [-1.96, 7.15, 27.2], [-3.26, 9.74, 27.18], [-1.35, 9.04, 25.05], [-3.93, 7.85, 25.06], [-1.99, 7.14, 25.09], [-2.26, 6.85, 22.96], [-3.23, 9.71, 22.81], [-1.52, 8.25, 20.74], [-4.62, 7.88, 20.76], [-3.07, 6.51, 20.89], [1.92, 5.85, 31.27], [0.63, 8.45, 31.21], [2.57, 7.8, 29.24], [-0.02, 6.5, 29.24], [1.92, 5.86, 29.25], [1.93, 5.85, 27.2], [0.63, 8.45, 27.18], [2.69, 7.77, 25.24], [-0.02, 6.46, 25.09], [1.98, 5.85, 25.08], [2.3, 6.06, 23.0], [0.77, 8.33, 23.4], [1.58, 8.47, 20.78], [0.11, 6.48, 21.78], [1.79, 6.43, 20.75], [0.63, 1.97, 31.27], [-0.66, 4.56, 31.21], [1.28, 3.91, 29.24], [-1.32, 2.61, 29.24], [0.63, 1.97, 29.25], [0.63, 1.97, 27.2], [-0.67, 4.56, 27.18], [1.36, 3.93, 25.01], [-1.27, 2.75, 25.2], [0.63, 2.01, 25.11], [0.45, 2.18, 22.98], [-0.75, 4.58, 23.27], [1.48, 4.4, 20.83], [-1.65, 1.94, 20.78], [0.08, 2.89, 20.94]], "largest_force_eV_per_A": 0.005}, "notes_on_the_results": {"warnings": ["The joined cell has rearranged, moving an atom of N in Ti₃AlN by 1.3 Å, and another search could end elsewhere.", "The crystals have begun to react or mix, and the values include that. These atoms have lost at least half of their shortest bonds to their own crystal, and are bonded to the other: 2 Ti of Ti₃AlN (from N to Zr) and 1 Ti of Ti₃AlN (from N to N)."]}, "run_times": ["structure search with the learned potential PET-MAD and D3 (171 atoms): 417 s on 16 vCPUs (AMD EPYC).", "r²SCAN+rVV10 relaxation of a slab in our DFT code, 5 runs (75 to 171 atoms): 55 to 710 s each on 16 vCPUs (AMD EPYC).", "r²SCAN+rVV10 single point of a slab in our DFT code, 5 runs (75 to 171 atoms): 66 to 423 s each on 16 vCPUs (AMD EPYC)."]}